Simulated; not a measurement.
{"series": "Responses to fields and strains: AlN with n Ga on cation sites and n Gd on cation sites, in a cell of 48 formula units, stress-free", "what_changes": "the number n", "about": "These values are gathered from the members' own records, and the series may have further members that aren't given here. A pair of members is compared in the methods that have both. The methods disagree on it if two put it in opposite orders, each by more than any stated margin, and it's otherwise too close to tell if one is within that margin. Signs are counted likewise. A percentage is null where the mean size is within the margin. Agreement between methods doesn't show that they're right.", "quantities": [{"quantity": "the wurtzite phase's static permittivity along c", "methods_and_checks": ["DFT, for one domain at 0 K, from structures that the learned potential PET-MAD proposed. Each functional has its own relaxations. Against measurements, the static permittivity of stress-free cells in r²SCAN+rVV10 had errors of −35 to +15% (9 values) in AlN and its alloys."], "members": [{"member": "n = 0 (Al48N48)", "r²SCAN+rVV10": 9.15, "r²SCAN": 9.17, "PBEsol": 9.79, "LDA": 9.53, "HSE06": 9.15}, {"member": "n = 2 (Al44Ga2Gd2N48)", "r²SCAN+rVV10": 9.69, "r²SCAN": 9.72, "PBEsol": 10.35, "LDA": 10.08, "HSE06": 9.67}, {"member": "n = 4 (Al40Ga4Gd4N48)", "r²SCAN+rVV10": 10.24, "r²SCAN": 10.27, "PBEsol": 10.92, "LDA": 10.65, "HSE06": 10.18}, {"member": "n = 6 (Al36Ga6Gd6N48)", "r²SCAN+rVV10": 10.93, "r²SCAN": 10.97, "PBEsol": 11.62, "LDA": 11.33, "HSE06": 10.86}, {"member": "n = 8 (Al32Ga8Gd8N48)", "r²SCAN+rVV10": 11.58, "r²SCAN": 11.63, "PBEsol": 12.32, "LDA": 12.03, "HSE06": 11.47}], "agreement": {"margin": 0.05, "all methods": {"on_each_member's_sign": {"agree": 5, "disagree": 0}, "on_each_pair's_order": {"agree": 10, "disagree": 0}}, "r²SCAN against r²SCAN+rVV10": {"on_each_member's_sign": {"agree": 5, "disagree": 0}, "on_each_pair's_order": {"agree": 10, "disagree": 0}, "mean_difference": 0.034, "mean_absolute_difference_as_percent_of_the_mean_size": 0.3, "mean_absolute_difference_in_changes_between_members_as_percent_of_their_mean_size": 1.1}, "PBEsol against r²SCAN+rVV10": {"on_each_member's_sign": {"agree": 5, "disagree": 0}, "on_each_pair's_order": {"agree": 10, "disagree": 0}, "mean_difference": 0.682, "mean_absolute_difference_as_percent_of_the_mean_size": 6.6, "mean_absolute_difference_in_changes_between_members_as_percent_of_their_mean_size": 3.8}, "LDA against r²SCAN+rVV10": {"on_each_member's_sign": {"agree": 5, "disagree": 0}, "on_each_pair's_order": {"agree": 10, "disagree": 0}, "mean_difference": 0.406, "mean_absolute_difference_as_percent_of_the_mean_size": 3.9, "mean_absolute_difference_in_changes_between_members_as_percent_of_their_mean_size": 2.6}, "HSE06 against r²SCAN+rVV10": {"on_each_member's_sign": {"agree": 5, "disagree": 0}, "on_each_pair's_order": {"agree": 10, "disagree": 0}, "mean_difference": -0.052, "mean_absolute_difference_as_percent_of_the_mean_size": 0.5, "mean_absolute_difference_in_changes_between_members_as_percent_of_their_mean_size": 4.4}}}, {"quantity": "the wurtzite phase's e33, in C/m²", "methods_and_checks": ["DFT, for one domain at 0 K, from structures that the learned potential PET-MAD proposed. Each functional has its own relaxations. Against measurements, the constants e of stress-free cells in r²SCAN+rVV10 had errors of −13 to +24% (14 values) in AlN and its alloys."], "members": [{"member": "n = 0 (Al48N48)", "r²SCAN+rVV10": 1.51, "r²SCAN": 1.46, "PBEsol": 1.59, "LDA": 1.64, "HSE06": 1.53}, {"member": "n = 2 (Al44Ga2Gd2N48)", "r²SCAN+rVV10": 1.5, "r²SCAN": 1.45, "PBEsol": 1.57, "LDA": 1.64, "HSE06": 1.52}, {"member": "n = 4 (Al40Ga4Gd4N48)", "r²SCAN+rVV10": 1.49, "r²SCAN": 1.43, "PBEsol": 1.56, "LDA": 1.62, "HSE06": 1.5}, {"member": "n = 6 (Al36Ga6Gd6N48)", "r²SCAN+rVV10": 1.51, "r²SCAN": 1.46, "PBEsol": 1.58, "LDA": 1.64, "HSE06": 1.53}, {"member": "n = 8 (Al32Ga8Gd8N48)", "r²SCAN+rVV10": 1.49, "r²SCAN": 1.44, "PBEsol": 1.58, "LDA": 1.64, "HSE06": 1.51}], "agreement": {"margin": 0.015, "all methods": {"on_each_member's_sign": {"agree": 5, "disagree": 0}, "on_each_pair's_order": {"agree": 2, "disagree": 0, "too_close_to_tell": 8}}, "r²SCAN against r²SCAN+rVV10": {"on_each_member's_sign": {"agree": 5, "disagree": 0}, "on_each_pair's_order": {"agree": 4, "disagree": 0, "too_close_to_tell": 6}, "mean_difference": -0.052, "mean_absolute_difference_as_percent_of_the_mean_size": 3.5, "mean_absolute_difference_in_changes_between_members_as_percent_of_their_mean_size": null}, "PBEsol against r²SCAN+rVV10": {"on_each_member's_sign": {"agree": 5, "disagree": 0}, "on_each_pair's_order": {"agree": 2, "disagree": 0, "too_close_to_tell": 8}, "mean_difference": 0.076, "mean_absolute_difference_as_percent_of_the_mean_size": 5.1, "mean_absolute_difference_in_changes_between_members_as_percent_of_their_mean_size": null}, "LDA against r²SCAN+rVV10": {"on_each_member's_sign": {"agree": 5, "disagree": 0}, "on_each_pair's_order": {"agree": 2, "disagree": 0, "too_close_to_tell": 8}, "mean_difference": 0.136, "mean_absolute_difference_as_percent_of_the_mean_size": 9.1, "mean_absolute_difference_in_changes_between_members_as_percent_of_their_mean_size": null}, "HSE06 against r²SCAN+rVV10": {"on_each_member's_sign": {"agree": 5, "disagree": 0}, "on_each_pair's_order": {"agree": 4, "disagree": 0, "too_close_to_tell": 6}, "mean_difference": 0.018, "mean_absolute_difference_as_percent_of_the_mean_size": 1.2, "mean_absolute_difference_in_changes_between_members_as_percent_of_their_mean_size": null}}}, {"quantity": "the wurtzite phase's d33 with its plane clamped, in pm/V", "methods_and_checks": ["DFT, for one domain at 0 K, from structures that the learned potential PET-MAD proposed. Each functional has its own relaxations. Against measurements, the constants d of stress-free cells in r²SCAN+rVV10 had errors of −22 to +28% (9 values) in AlN and its alloys."], "members": [{"member": "n = 0 (Al48N48)", "r²SCAN+rVV10": 3.92, "r²SCAN": 3.81, "PBEsol": 4.48, "LDA": 4.43, "HSE06": 4.02}, {"member": "n = 2 (Al44Ga2Gd2N48)", "r²SCAN+rVV10": 4.15, "r²SCAN": 4.03, "PBEsol": 4.74, "LDA": 4.7, "HSE06": 4.26}, {"member": "n = 4 (Al40Ga4Gd4N48)", "r²SCAN+rVV10": 4.39, "r²SCAN": 4.25, "PBEsol": 4.98, "LDA": 4.94, "HSE06": 4.48}, {"member": "n = 6 (Al36Ga6Gd6N48)", "r²SCAN+rVV10": 4.83, "r²SCAN": 4.67, "PBEsol": 5.44, "LDA": 5.39, "HSE06": 4.93}, {"member": "n = 8 (Al32Ga8Gd8N48)", "r²SCAN+rVV10": 4.92, "r²SCAN": 4.78, "PBEsol": 5.66, "LDA": 5.58, "HSE06": 5.03}], "agreement": {"margin": 0.05, "all methods": {"on_each_member's_sign": {"agree": 5, "disagree": 0}, "on_each_pair's_order": {"agree": 10, "disagree": 0}}, "r²SCAN against r²SCAN+rVV10": {"on_each_member's_sign": {"agree": 5, "disagree": 0}, "on_each_pair's_order": {"agree": 10, "disagree": 0}, "mean_difference": -0.134, "mean_absolute_difference_as_percent_of_the_mean_size": 3.0, "mean_absolute_difference_in_changes_between_members_as_percent_of_their_mean_size": 4.5}, "PBEsol against r²SCAN+rVV10": {"on_each_member's_sign": {"agree": 5, "disagree": 0}, "on_each_pair's_order": {"agree": 10, "disagree": 0}, "mean_difference": 0.618, "mean_absolute_difference_as_percent_of_the_mean_size": 13.9, "mean_absolute_difference_in_changes_between_members_as_percent_of_their_mean_size": 14.2}, "LDA against r²SCAN+rVV10": {"on_each_member's_sign": {"agree": 5, "disagree": 0}, "on_each_pair's_order": {"agree": 10, "disagree": 0}, "mean_difference": 0.566, "mean_absolute_difference_as_percent_of_the_mean_size": 12.7, "mean_absolute_difference_in_changes_between_members_as_percent_of_their_mean_size": 11.6}, "HSE06 against r²SCAN+rVV10": {"on_each_member's_sign": {"agree": 5, "disagree": 0}, "on_each_pair's_order": {"agree": 10, "disagree": 0}, "mean_difference": 0.102, "mean_absolute_difference_as_percent_of_the_mean_size": 2.3, "mean_absolute_difference_in_changes_between_members_as_percent_of_their_mean_size": 1.9}}}, {"quantity": "the wurtzite phase's thickness coupling kt², in %", "methods_and_checks": ["DFT, for one domain at 0 K, from structures that the learned potential PET-MAD proposed. Each functional has its own relaxations. Against measurements, the coupling of stress-free cells in r²SCAN+rVV10 had errors of −4 to +94% (7 values) in AlN and its alloys."], "members": [{"member": "n = 0 (Al48N48)", "r²SCAN+rVV10": 6.8, "r²SCAN": 6.4, "PBEsol": 7.6, "LDA": 7.9, "HSE06": 7.1}, {"member": "n = 2 (Al44Ga2Gd2N48)", "r²SCAN+rVV10": 6.8, "r²SCAN": 6.4, "PBEsol": 7.5, "LDA": 7.9, "HSE06": 7.1}, {"member": "n = 4 (Al40Ga4Gd4N48)", "r²SCAN+rVV10": 6.7, "r²SCAN": 6.3, "PBEsol": 7.4, "LDA": 7.8, "HSE06": 7.0}, {"member": "n = 6 (Al36Ga6Gd6N48)", "r²SCAN+rVV10": 7.0, "r²SCAN": 6.5, "PBEsol": 7.7, "LDA": 8.1, "HSE06": 7.3}, {"member": "n = 8 (Al32Ga8Gd8N48)", "r²SCAN+rVV10": 6.7, "r²SCAN": 6.3, "PBEsol": 7.6, "LDA": 7.9, "HSE06": 6.9}], "agreement": {"margin": 0.15, "all methods": {"on_each_member's_sign": {"agree": 5, "disagree": 0}, "on_each_pair's_order": {"agree": 1, "disagree": 0, "too_close_to_tell": 9}}, "r²SCAN against r²SCAN+rVV10": {"on_each_member's_sign": {"agree": 5, "disagree": 0}, "on_each_pair's_order": {"agree": 2, "disagree": 0, "too_close_to_tell": 8}, "mean_difference": -0.42, "mean_absolute_difference_as_percent_of_the_mean_size": 6.2, "mean_absolute_difference_in_changes_between_members_as_percent_of_their_mean_size": null}, "PBEsol against r²SCAN+rVV10": {"on_each_member's_sign": {"agree": 5, "disagree": 0}, "on_each_pair's_order": {"agree": 2, "disagree": 0, "too_close_to_tell": 8}, "mean_difference": 0.76, "mean_absolute_difference_as_percent_of_the_mean_size": 11.2, "mean_absolute_difference_in_changes_between_members_as_percent_of_their_mean_size": null}, "LDA against r²SCAN+rVV10": {"on_each_member's_sign": {"agree": 5, "disagree": 0}, "on_each_pair's_order": {"agree": 4, "disagree": 0, "too_close_to_tell": 6}, "mean_difference": 1.12, "mean_absolute_difference_as_percent_of_the_mean_size": 16.5, "mean_absolute_difference_in_changes_between_members_as_percent_of_their_mean_size": null}, "HSE06 against r²SCAN+rVV10": {"on_each_member's_sign": {"agree": 5, "disagree": 0}, "on_each_pair's_order": {"agree": 4, "disagree": 0, "too_close_to_tell": 6}, "mean_difference": 0.28, "mean_absolute_difference_as_percent_of_the_mean_size": 4.1, "mean_absolute_difference_in_changes_between_members_as_percent_of_their_mean_size": null}}}, {"quantity": "the wurtzite phase's C33, in GPa", "methods_and_checks": ["DFT, for one domain at 0 K, from structures that the learned potential PET-MAD proposed. Each functional has its own relaxations. Against measurements, the stiffness of stress-free cells in r²SCAN+rVV10 had errors of −16 to +14% (19 values) in AlN and its alloys."], "members": [{"member": "n = 0 (Al48N48)", "r²SCAN+rVV10": 384.0, "r²SCAN": 384.0, "PBEsol": 354.0, "LDA": 371.0, "HSE06": 381.0}, {"member": "n = 2 (Al44Ga2Gd2N48)", "r²SCAN+rVV10": 361.0, "r²SCAN": 360.0, "PBEsol": 332.0, "LDA": 348.0, "HSE06": 357.0}, {"member": "n = 4 (Al40Ga4Gd4N48)", "r²SCAN+rVV10": 338.0, "r²SCAN": 337.0, "PBEsol": 313.0, "LDA": 328.0, "HSE06": 335.0}, {"member": "n = 6 (Al36Ga6Gd6N48)", "r²SCAN+rVV10": 313.0, "r²SCAN": 312.0, "PBEsol": 290.0, "LDA": 304.0, "HSE06": 310.0}, {"member": "n = 8 (Al32Ga8Gd8N48)", "r²SCAN+rVV10": 303.0, "r²SCAN": 301.0, "PBEsol": 279.0, "LDA": 294.0, "HSE06": 300.0}], "agreement": {"margin": 1.5, "all methods": {"on_each_member's_sign": {"agree": 5, "disagree": 0}, "on_each_pair's_order": {"agree": 10, "disagree": 0}}, "r²SCAN against r²SCAN+rVV10": {"on_each_member's_sign": {"agree": 5, "disagree": 0}, "on_each_pair's_order": {"agree": 10, "disagree": 0}, "mean_difference": -1.0, "mean_absolute_difference_as_percent_of_the_mean_size": 0.3, "mean_absolute_difference_in_changes_between_members_as_percent_of_their_mean_size": 1.9}, "PBEsol against r²SCAN+rVV10": {"on_each_member's_sign": {"agree": 5, "disagree": 0}, "on_each_pair's_order": {"agree": 10, "disagree": 0}, "mean_difference": -26.2, "mean_absolute_difference_as_percent_of_the_mean_size": 7.7, "mean_absolute_difference_in_changes_between_members_as_percent_of_their_mean_size": 9.0}, "LDA against r²SCAN+rVV10": {"on_each_member's_sign": {"agree": 5, "disagree": 0}, "on_each_pair's_order": {"agree": 10, "disagree": 0}, "mean_difference": -10.8, "mean_absolute_difference_as_percent_of_the_mean_size": 3.2, "mean_absolute_difference_in_changes_between_members_as_percent_of_their_mean_size": 5.7}, "HSE06 against r²SCAN+rVV10": {"on_each_member's_sign": {"agree": 5, "disagree": 0}, "on_each_pair's_order": {"agree": 10, "disagree": 0}, "mean_difference": -3.2, "mean_absolute_difference_as_percent_of_the_mean_size": 0.9, "mean_absolute_difference_in_changes_between_members_as_percent_of_their_mean_size": 1.0}}}]}